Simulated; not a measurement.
{"formula": "Sr3Ru2O7", "space_group": "Ccce", "property": "vacancy", "of": {"defect": "Sr vacancy", "charge": 0}, "method": {"name": "r²SCAN supercell, relaxed in a fixed cell", "program": "dft", "known_error": "In 25 pure metals the vacancy's energy was 0.3 eV from the measured one on average and up to 1.1 eV off; no alloy or metallic compound was checked, and of magnetic compounds only two oxides, whose O vacancies were 0.3 and 0.9 eV too high."}, "notes": ["An element's sites are numbered in the order in which the structure lists them.", "The remaining notes are on the crystal's structure and ground state.", "Without a U, r²SCAN can turn an insulating oxide or halide with moments into a metal.", "r²SCAN can give a metal moments that are too large, or that the real one lacks, and can choose the wrong order."], "caution": "The crystal's structure or ground state is in some doubt; see the notes after the results.", "structure": {"origin_choice": 2, "cell": {"a": 5.531, "b": 20.583, "c": 5.532}, "sites": [["Sr", "4a", 0, 0.25, 0.25], ["Sr", "8f", 0, 0.0644, 0.25], ["Ru", "8f", 0, 0.6531, 0.25], ["O", "4b", 0, 0.25, 0.75], ["O", "8f", 0, 0.5555, 0.25], ["O", "16i", 0.2144, 0.154, 0.0358]], "relaxed_in": "r²SCAN", "starting_structure": "a calculated one from the Materials Project"}, "values": {"formation_energy_with_its_atom_put_in_its_element_eV": null, "element_as": null, "change_of_net_moment_muB": null}, "ground_state": {"method": "r²SCAN", "program": "dft", "energy_above_hull_meV_per_atom": 0, "magnetic_order": "ferromagnetic", "kind_of_order_is_decided_in_this_method": false}, "notes_on_the_results": {"notes": ["Its energy isn't settled. Of the 45 atoms over 5.5 Å away, it moves 8 by more than the 0.5 Å that is allowed. The largest such move is O's 0.55 Å, so the supercell may be too small for it, or the crystal unstable. In a supercell of 96 atoms that repeats every 11.1 Å, the calculation gave 5.77 eV for the vacancy on Sr1, against fcc Sr (space group Fm-3m, ferromagnetic in r²SCAN, unlike the real metal; the moments lower it by about 8 meV per atom). The cell's net moment changed by +2.00 μB. A lone vacancy's energy in this crystal may be very different, so nothing here counts as a value. A learned potential (PET-OMat) gave DFT its first guess.", "The remaining notes are on the crystal's structure and ground state.", "The magnetic order is undecided, since the lowest states are too close to rank with confidence.", "The ground state leaves out spin–orbit coupling, which is strong on Ru, and can change or remove the moments, and with them the order and any gap."]}, "run_times": {"this_property": ["The learned potential PET-OMat, relaxations of a supercell with a vacancy (95 atoms, 2 defect positions): 2.5 min on 16 vCPUs (AMD EPYC).", "r²SCAN relaxation in a fixed cell, 3 runs (16 k-points, spin-polarised): from 1.9 min (95 atoms, 5 steps) to 3.1 min (96 atoms, 7 steps) on 16 vCPUs (AMD EPYC), summing to 8.1 min.", "r²SCAN single point, 5 runs (spin-polarised): from 16 s (24 atoms, 64 k-points) to 12 min (95 atoms, 135 k-points) on 16 vCPUs (AMD EPYC), summing to 26 min.", "Together these used 9.7 vCPU-hours.", "Its runs, timed or not, include those on the perfect crystal, but not any shared ones behind its element's energy."]}}